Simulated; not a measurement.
{"formula": "BaGa4Sb2O12", "space_group": "I4/m", "property": "band gap under pressure", "method": {"name": "r²SCAN, from cells of slightly less and more volume with the shape and atoms relaxed, at 0 K", "program": "dft", "known_error": "In our tests of r²SCAN on nine mostly stiff crystals without moments, the gap's dE/d ln V was on average 1.0 eV from the measured one and its dE/dP 7 meV per GPa, though a soft crystal's error per GPa can be many times that."}, "notes": ["The slopes leave out spin–orbit coupling, which can change them.", "The remaining notes are on the crystal's structure and ground state.", "The gap in r²SCAN is typically 20 to 30% too narrow, by our tests."], "structure": {"cell": {"a": 10.071, "c": 9.047}, "sites": [["Ba", "4e", 0, 0, 0.2174], ["Ga", "16i", 0.1496, 0.3361, 0.1656], ["Sb", "8h", 0.166, 0.6511, 0], ["O", "8h", 0.1516, 0.197, 0], ["O", "8h", 0.1592, 0.4576, 0], ["O", "16i", 0.0411, 0.6695, 0.168], ["O", "16i", 0.1533, 0.2012, 0.3351]], "relaxed_in": "r²SCAN", "starting_structure": "a guess, made by putting other elements into another crystal's structure, and relaxing or resizing it with learned potentials"}, "values": {"gap_slope_with_pressure_meV_per_GPa": 54.4, "gap_slope_with_log_volume_eV": -8.1, "least_direct_gap_slope_with_log_volume_eV": -8.1, "hydrostatic_bulk_modulus_GPa": 149}, "ground_state": {"method": "r²SCAN", "program": "dft", "energy_above_hull_meV_per_atom": 0, "band_gap_eV": 3.43, "band_gap_with_spin_orbit_eV": 3.44, "magnetic_order": "none"}, "notes_on_the_results": {"notes": ["With 2% less and more volume (steps of 0.02 in ln V), and the shape and atoms relaxed, the pressure changes by +3.12 and −2.83 GPa, which is a bulk modulus of 149 GPa. Each 1% of volume changes a by 0.40% and c by 0.20%.", "The r²SCAN gap changes by +163 meV when squeezed and by −160 meV when stretched, so dE/d ln V is −8.10 eV and dE/dP is 54.4 meV per GPa.", "The gap stays direct, so the least direct gap has nearly the same slope."]}, "run_times": {"this_property": ["r²SCAN relaxation in a fixed cell, 5 runs (38 atoms, 96 k-points): from 21 s (3 steps) to 46 s (5 steps) on 16 vCPUs, summing to 2.3 min.", "r²SCAN single point with band energies, 3 runs (38 atoms, 3×3×3 k-mesh, bands at 32 k-points): 13 to 17 s each on 16 vCPUs, summing to 46 s.", "Together these used 49 vCPU-minutes."]}}